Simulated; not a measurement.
{"formula": "La2Mg4PtAu", "space_group": "Amm2", "property": "orbital make-up of the electronic states", "method": {"name": "r²SCAN, with Löwdin's projections of the states", "program": "our DFT code", "known_error": "In our tests on 61 crystals, our DFT code and VASP agreed within 0.05 eV on a centre and 1 point on a share nine times in ten, but another choice of orbitals often changes a share by 10 to 60% of itself, and typically moves a centre by 0.1 eV, or by 0.3 for an early metal's d and 0.7 for a metal's p."}, "notes": ["Our DFT code projects the states on free atoms' orbitals, made orthogonal by Löwdin's method, and our own script averages over energy, so counts and shares are approximate.", "A shell's centre is the mean energy of the middle 80% of its filled states, over all its element's atoms, and its marks are the means around their 10% and 90% points. Its count includes its share of the bonds, so a formally empty shell has one too.", "Energies are from the Fermi level, and states are counted down to −12 eV, or −17 for La 5d. A shell may have gaps between its marks, so its centre is a mean and needn't be a level. Weight in a distant band can pull a mark far out, and the centre too.", "Densities of states are of both spins, and are converged to about 5%, except beside narrow peaks and in dips. Those at the Fermi level are averaged over about 0.1 eV, so beside a steep edge they take in its tail.", "The rest of the states lies in shells that aren't named, such as most elements' outer s, or in no orbital, as between the atoms. Most metals' empty p shells aren't projected on, so their neighbours' counts and shares take in part of that weight.", "The d shell of La is wide enough to take in part of the neighbours' states, so its weight in the filled states and at the Fermi level can be too high.", "The f shell of La is empty in the free atom, so its count is mixed in from other states, and its weight in the filled states and at the Fermi level depends much on the projection.", "These states are calculated without spin–orbit coupling, which would split Au 5d and Pt 5d."], "values": {"filled_shells": {"La 5d": {"electrons_per_atom": 2.7, "centre_eV": -1.91, "lower_mark_eV": -4.9, "upper_mark_eV": -0.3}, "La 4f": {"electrons_per_atom": 0.2, "centre_eV": -1.59, "lower_mark_eV": -4.6, "upper_mark_eV": -0.2}, "Pt 5d": {"electrons_per_atom": 9.2, "centre_eV": -3.46, "lower_mark_eV": -3.9, "upper_mark_eV": -2.6}, "Au 5d": {"electrons_per_atom": 9.7, "centre_eV": -5.31, "lower_mark_eV": -5.6, "upper_mark_eV": -4.8}}, "states_at_the_fermi_level_per_eV_per_atom": 0.5, "mean_states_per_eV_per_atom_in_ranges_from_the_fermi_level": {"−1.5 to 0 eV": 0.51, "−0.3 to 0 eV": 0.52, "0 to 0.3 eV": 0.56, "0 to 1.5 eV": 0.7}, "shares_at_the_fermi_level_percent": {"La 5d": 52, "La 4f": 5, "Pt 5d": 3, "Au 5d": 1, "the rest": 39}, "states_at_the_fermi_level_per_eV_per_atom_of_its_element": {"La 5d": 1.04, "La 4f": 0.1, "Pt 5d": 0.12, "Au 5d": 0.04}}, "structure": {"cell": {"a": 8.284, "b": 4.43, "c": 10.503}, "sites": [["La", "2a", 0, 0, 0], ["La", "2b", 0.5, 0, 0.1166], ["Mg", "4c", 0.19, 0, 0.7135], ["Mg", "4c", 0.2997, 0, 0.404], ["Pt", "2a", 0, 0, 0.2834], ["Au", "2b", 0.5, 0, 0.8284]], "relaxed_in": "r²SCAN", "starting_structure": "a calculated one from the Open Quantum Materials Database"}, "ground_state": {"method": "r²SCAN", "program": "our DFT code", "energy_above_hull_meV_per_atom": 1, "magnetic_order": "none"}, "notes_on_the_results": {"notes": ["Within 1.5 eV of the Fermi level the density of states, per eV and atom and averaged over about 0.1 eV, is highest (1.27) at the upper end of that range. Within 1.5 eV of the Fermi level it is lowest (0.30) at +0.95 eV."]}, "run_times": {"this_property": ["Our DFT code, r²SCAN single point with density of states (8 atoms, 405 k-points, 2,048-point k-mesh for the density of states): 39 s on 16 vCPUs (AMD EPYC)."]}}